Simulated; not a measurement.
{"formula": "Mo15S19", "space_group": "P6_3/m", "property": "surface energy and work function", "of": {"face": "(1 0 -1 0)", "termination": "S (out of MoS), with 2 S at 0.24 Å, 2 Mo (out of 3 Mo) at 1.14 Å, Mo (out of 3 Mo) at 1.25 Å, 2 S at 2.30 Å, Mo (out of MoS) at 2.45 Å and 2 S at 2.54 Å beneath it as cut"}, "method": {"name": "r²SCAN on a slab", "program": "dft", "known_error": "In our r²SCAN tests, work functions were 0.2 eV too low on average and up to 0.7 (37 faces of 16 crystals), and five elements' mean surface energies within 21% of measurement; compounds' are untested."}, "notes": ["The surface stress is rough: in our test on one face of a metal, it went from 0.8 to 1.9 N/m with the mesh and the thickness.", "The cut isn't flat, but goes round some atoms.", "The cut breaks 4.5 Mo–S (2.44 to 2.45 Å) and 2.3 Mo–Mo (3.15 Å) bonds per nm², for the two new faces together.", "The slab is bare and stoichiometric. A learned potential (PET-OMat) chose its cut and starting positions, from which r²SCAN relaxed it. A reconstruction may have been missed, and no other thickness was tried."], "caution": "Some of these results are doubtful; see the notes after them.", "values": {"surface_energy_J_per_m2": 0.39, "work_function_eV": 5.52, "tensile_surface_stress_averaged_over_directions_N_per_m": 0.1, "outer_atoms_move_out_from_slab_middle_A": {"S": -0.02}}, "structure": {"cell": {"a": 9.248, "c": 19.111}, "sites": [["Mo", "6h", 0.161, 0.5053, 0.25], ["Mo", "12i", 0.0157, 0.1738, 0.0632], ["Mo", "12i", 0.1733, 0.6814, 0.1302], ["S", "4e", 0, 0, 0.1598], ["S", "4f", "1/3", "2/3", 0.0337], ["S", "6h", 0.0392, 0.6896, 0.25], ["S", "12i", 0.0158, 0.3793, 0.1434], ["S", "12i", 0.0264, 0.3147, 0.5468]], "relaxed_in": "r²SCAN", "starting_structure": "a measured one from the Crystallography Open Database", "slab": {"atoms": 136, "thickness_A": 16.0, "surface_cell": {"a": 9.25, "b": 19.11, "gamma": 90.0}}}, "ground_state": {"method": "r²SCAN", "program": "dft", "energy_above_hull_meV_per_atom": 73, "magnetic_order": "ferromagnetic", "kind_of_order_is_decided_in_this_method": false}, "notes_on_the_results": {"notes": ["The slab loses the crystal's weak moments, of up to 0.07 μB, so its energy is counted from the crystal without them. A run can lose moments even where they would lower its energy, so a slab with moments may be lower.", "The atoms of so soft a crystal can stay where the learned potential left them, with forces under the limit, so the outer atoms' moves are unsure.", "The remaining notes are on the crystal's structure and ground state.", "The magnetic order is undecided, since the lowest states are too close to rank with confidence. DFT often gives a metal weak moments that the real one lacks, so this one's may not be real."]}, "run_times": {"this_property": ["The learned potential PET-OMat, first guess at the structure, which DFT may not use (68 atoms): 11 s on 4 vCPUs (AMD EPYC).", "The learned potential PET-OMat, screening and relaxations of candidate slabs, 5 runs: from 11 s (at most 96 atoms) to 6.6 min (at most 146 atoms, 3 faces) on 16 vCPUs (AMD EPYC), summing to 14 min.", "r²SCAN relaxation in a fixed cell, 2 runs (136 atoms, 8 k-points, spin-polarised, cell with vacuum): 16 min (15 steps) and 25 min (13 steps) on 32 vCPUs (AMD EPYC).", "r²SCAN relaxation in a fixed cell (136 atoms, 8 k-points, spin-polarised, cell with vacuum, 15 steps): 57 s on one H100 GPU.", "r²SCAN relaxation in a fixed cell (68 atoms, 16 k-points, spin-polarised, cell with vacuum, 6 steps): 3.7 min on 16 vCPUs (AMD EPYC).", "r²SCAN single point, 9 runs: from 2.1 min (68 atoms, 162 k-points) to 8.1 min (68 atoms, 162 k-points, spin-polarised) on 16 vCPUs (AMD EPYC), summing to 39 min.", "r²SCAN single point (136 atoms, 18 k-points, spin-polarised, cell with vacuum): 18 min on 32 vCPUs (Intel Xeon).", "Together these used 47 vCPU-hours and 57 s of an H100.", "These runs were for 3 cuts of its faces together."]}}